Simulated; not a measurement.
{"formula": "Cr2GaC", "space_group": "P6_3/mmc", "property": "relaxed structure and ground state", "method": {"name": "revPBE+D3", "program": "dft", "in_general": "The crystal is relaxed with density functional theory in a plane-wave PAW code, using revPBE+D3, with spin. That is revPBE, a GGA functional, with the D3(BJ) correction for dispersion forces. DFT starts from a learned potential's guess (PET-MAD or PET-OMat) where that lies near the starting structure, and from the starting structure too where the guess goes far. A few collinear magnetic orders are tried wherever a moment survives, and the relaxation keeps the starting symmetry unless such an order lowers it. All this is at 0 K, for perfectly ordered crystals, without zero-point energy, spin–orbit coupling or a Hubbard U."}, "values": {"volume_Å3_per_atom": 10.74, "density_g_per_cm3": 7.18, "formation_energy_eV_per_atom": -0.181, "band_gap_eV": 0.0, "magnetic_order": "antiferromagnetic", "net_spin_moment_μB_per_formula_unit": 0.0, "largest_atomic_spin_moment_μB": 0.54}, "structure": {"cell": {"a": 2.829, "c": 12.395}, "sites": [["Cr", "4f", "1/3", "2/3", 0.5861], ["Ga", "2c", "1/3", "2/3", 0.25], ["C", "2a", 0, 0, 0]], "relaxed_in": "revPBE+D3", "starting_structure": "a calculated one from the Materials Project", "before_relaxation": {"space_group": "P6_3/mmc", "cell": {"a": 2.843, "c": 12.421}, "sites": [["Cr", "4f", "1/3", "2/3", 0.5855], ["Ga", "2c", "1/3", "2/3", 0.25], ["C", "2a", 0, 0, 0]]}}, "notes_on_the_results": {"notes": ["Relaxed Cr₂GaC: space group P6_3/mmc, 8 atoms in the primitive cell, 10.74 Å³ per atom, 7.18 g/cm³", "Neighbours: Cr has 3 C at 1.95 Å, 3 Ga at 2.61 Å and 9 Cr (3 at 2.69 and 6 at 2.83 Å). Ga has 6 Cr at 2.61 Å and 6 Ga at 2.83 Å [anticuboctahedron]. C has 6 Cr at 1.95 Å [CCr₆ octahedron].", "Formation energy: −0.181 eV per atom, from antiferromagnetic bcc Cr (space group Im-3m), α-Ga (space group Cmce) and graphite (space group P6_3/mmc).", "Magnetism: antiferromagnetic, with no net moment. Spins are opposed in 2/3 of the Cr–Cr pairs at 2.69 Å and in 2/3 at 2.83 Å. The spins form alternating (110) layers, 1.4 Å apart. The moments within atomic spheres, whose radii are about 0.4 of each atom's shortest bond and so grow with it, are Cr ±0.54 μB. DFT often gives a metal weak moments that the real one lacks, so these may not be real.", "This is the lowest state found from 16 collinear starts. On the structure relaxed from parallel spins, rougher runs with fewer k-points give the states these energies in meV per Cr, by the share of Cr–Cr pairs that are opposed: this order (2/3 at 2.69 Å), −4.2; no moments, 0. With each relaxed and with the full k-points, this state lies 5.3 meV per Cr below the state without moments.", "Band gap (revPBE+D3): none, so it is a metal. The density of states at the Fermi level, averaged over about 0.1 eV, is 0.66 per eV per atom."]}, "run_times": {"this_calculation": ["revPBE+D3 single point, 19 runs: from 5 s (8 atoms, 441 k-points, light settings) to 39 s (16 atoms, 294 k-points, spin-polarised, light settings) on 4 vCPUs, summing to 4.5 min.", "revPBE+D3 single point, 2 runs (16 atoms, spin-polarised): 12 s (600 k-points) and 13 s (504 k-points) on 16 vCPUs (AMD EPYC).", "revPBE+D3 relaxation, 4 runs (8 atoms, 507 k-points): from 9 s (5 steps) to 19 s (spin-polarised, 8 steps) on 4 vCPUs (Intel Xeon), summing to 53 s.", "revPBE+D3 relaxation, 3 runs (16 atoms, spin-polarised): from 12 s to 18 s (both of those: 180 k-points, 6 steps) on 16 vCPUs, summing to 44 s.", "revPBE+D3 single point (8 atoms, 432 k-points, spin-polarised, light settings): 10 s on 4 vCPUs (AMD EPYC).", "revPBE+D3 single point with band energies (16 atoms, 600 k-points, bands at 242 k-points, spin-polarised): 26 s on 16 vCPUs (AMD EPYC).", "s-dftd3, D3 dispersion energies at several volumes (8 atoms): 1 s on 4 vCPUs (Intel Xeon).", "Together these used 48 vCPU-minutes."]}}